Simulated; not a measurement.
{"formula": "Nb6MoSn", "space_group": "Pm-3", "property": "Bader charges", "method": {"name": "r²SCAN, with Bader's analysis of the density", "program": "our DFT code", "known_error": "In our tests on over 100 crystals, our DFT code's and VASP's mean charges of an element differed by 0.01 e in the median, and by about 0.3 e at most, in perchlorates, where our DFT code's match a calculation with all the electrons."}, "notes": ["A Bader charge is not an oxidation state: in a salt it's usually smaller, and in an alloy it also counts how the atoms share the space.", "Our own script averages the atoms' charges, and gives any maximum of the density on a bond between two like atoms of a non-metal or metalloid to those atoms.", "Electrons between the atoms, as in an electride, count as an atom's unless the density has a maximum there.", "The values leave out spin–orbit coupling."], "values": {"mean_charges_e": {"Nb": 0.33, "Mo": -0.9, "Sn": -1.06}, "mean_basin_volumes_Å3": {"Nb": 17.0, "Mo": 20.4, "Sn": 22.6}}, "structure": {"cell": {"a": 5.252}, "sites": [["Nb", "6f", 0.2402, 0, 0.5], ["Mo", "1a", 0, 0, 0], ["Sn", "1b", 0.5, 0.5, 0.5]], "relaxed_in": "r²SCAN", "starting_structure": "a calculated one from the Alexandria database"}, "ground_state": {"method": "r²SCAN", "program": "our DFT code", "energy_above_hull_meV_per_atom": 23, "magnetic_order": "none"}, "run_times": {"this_property": ["Our DFT code, r²SCAN single point with Bader charges (8 atoms, 686 k-points): 33 s on 4 vCPUs (AMD EPYC)."]}}